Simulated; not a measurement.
{"formula": "MgNiRhAl", "space_group": "F-43m", "property": "Bader charges", "method": {"name": "r²SCAN, with Bader's analysis of the density", "program": "our DFT code", "known_error": "In our tests on over 100 crystals, our DFT code's and VASP's mean charges of an element differed by 0.01 e in the median, and by about 0.3 e at most, in perchlorates, where our DFT code's match a calculation with all the electrons."}, "notes": ["A Bader charge is not an oxidation state: in a salt it's usually smaller, and in an alloy it also counts how the atoms share the space.", "Our own script averages the atoms' charges, and gives any maximum of the density on a bond between two like atoms of a non-metal or metalloid to those atoms.", "Electrons between the atoms, as in an electride, count as an atom's unless the density has a maximum there."], "values": {"mean_charges_e": {"Mg": 1.6, "Ni": -1.06, "Rh": -2.25, "Al": 1.71}, "mean_basin_volumes_Å3": {"Mg": 4.8, "Ni": 16.8, "Rh": 24.3, "Al": 6.9}}, "structure": {"cell": {"a": 5.954}, "sites": [["Mg", "4a", 0, 0, 0], ["Ni", "4c", 0.25, 0.25, 0.25], ["Rh", "4d", 0.75, 0.75, 0.75], ["Al", "4b", 0.5, 0.5, 0.5]], "relaxed_in": "r²SCAN", "starting_structure": "a calculated one from the Open Quantum Materials Database"}, "ground_state": {"method": "r²SCAN", "program": "our DFT code", "energy_above_hull_meV_per_atom": 34, "magnetic_order": "none"}, "run_times": {"this_property": ["Our DFT code, r²SCAN single point with Bader charges (4 atoms, 16×16×16 k-mesh): 15 s on 4 vCPUs (AMD EPYC)."]}}